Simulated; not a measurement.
{"material": "amorphous Si₇₅P₁₇Mg₈ oxide", "family": "silicate glasses and oxynitrides", "design": {"base": "Si", "second": "P", "second_percent": 17, "third": "Mg", "third_percent": 8, "fourth": null, "fourth_percent": 0, "nitrogen": 0}, "nominal_atomic_percent": {"Mg": 2.66, "O": 66.72, "P": 5.66, "Si": 24.96}, "method": "One cell of this glass, which learned potentials quenched from the melt and DFT then relaxed. One cell's values scatter about the glass's. Springs kept the hot anions from pairing. So fast a quench leaves more disorder than a real glass has, and the composition may really crystallise or unmix. VASP then calculated the cells in r²SCAN+rVV10 at one k-point, without spin. A cell counts as relaxed if no force is over 0.15 eV/Å. A learned potential proposes how the ions follow a strain or a field, and directions in which it slides are pinned. That can leave one cell's modulus a fifth too high. The moduli are Voigt's averages, an upper bound. Neighbours are counted within 1.32 times the cation's usual distance to its three nearest anions, and their means are over the cations. The mean bond length averages each kind of bond's median. The formation energy is from the elements' crystals and molecules, whose runs had their own cutoff and k-meshes, with no correction. The electrons' responses are plain r²SCAN's. The spectrum is of independent electrons on a finer mesh, with the empty bands raised by HSE06's shift. Tauc's line is fitted where α is 30,000 to 200,000 per cm, and no gap is given where it ends well below the cells' lowest transitions. The index is at 633 nm, from ε∞ in a finite field, with that spectrum's dispersion.", "check_against_measurements": {"summary": "Against measurements on dense films and bulk glasses of oxides and oxynitrides, this method's mean error, and its root-mean-square error in a change, were: density 1% low and 5% (45 cases); Young's modulus 18% low and 21% (29 cases); index 1% high and 3% (34 cases); dielectric constant κ 3% low and 37% (76 cases); Tauc gap 13% low and 23% (31 cases, and 1 with no value). Over amorphous materials of all sorts, they were 1% high and 2% for 50 bond lengths, and 1% high and 13% for 53 coordination numbers. No formation energy or thermal conductivity was compared.", "properties": {"density": {"bar": "met", "least_change_taken_as_resolved": "12%"}, "Young's modulus": {"bar": "missed, with an error in a change of 21% (23% among films), against a bar of 11% and 64% for predicting no change", "least_change_taken_as_resolved": "26%"}, "refractive index": {"bar": "missed, with an error in a change of 4.1% among films, against a bar of 3.5% and 19% for predicting no change", "least_change_taken_as_resolved": "7%"}, "dielectric constant κ": {"bar": "missed, with an error in a change of 37% (45% among films), against a bar of 15% and 90% for predicting no change", "least_change_taken_as_resolved": "57%"}, "Tauc gap": {"bar": "missed, with an error in a change of 23%, against a bar of 9% and 39% for predicting no change", "least_change_taken_as_resolved": "26%"}, "mean bond length": {"bar": "missed, with an error in a change of 2.7% among films, against a bar of 2% and 22% for predicting no change", "least_change_taken_as_resolved": "4%"}, "mean coordination number": {"bar": "missed, with an error in a change of 13% (15% among films), against a bar of 10% and 69% for predicting no change", "least_change_taken_as_resolved": "17%"}}}, "atoms_in_the_cell": {"Mg": 3, "O": 65, "P": 4, "Si": 26}, "density_g_per_cm3": 2.188, "youngs_modulus_gpa": 52.72, "mean_coordination": 4.061, "mean_bond_length_angstrom": 1.651, "formation_energy_ev_per_atom": -2.834, "bulk_modulus_gpa": 30.8, "shear_modulus_gpa": 21.7, "failures": [], "structure_from_the_learned_potential": {"cubic_cell_side_angstrom": 11.463, "positions_angstrom": {"Mg": [[7.007, 6.366, 0.844], [7.942, 8.367, 3.894], [5.751, 8.811, 2.294]], "O": [[0.293, 1.083, 2.567], [2.058, 5.671, 2.955], [10.112, 5.037, 6.28], [6.57, 0.092, 4.666], [4.52, 9.091, 10.358], [6.555, 9.05, 8.053], [7.777, 9.379, 5.591], [7.709, 11.267, 6.972], [8.54, 10.478, 0.297], [6.269, 5.385, 4.868], [2.88, 8.334, 3.178], [0.019, 1.948, 0.009], [2.138, 1.853, 7.371], [1.16, 4.276, 7.008], [6.031, 7.707, 3.787], [3.916, 0.606, 0.267], [0.381, 10.039, 3.943], [10.92, 9.671, 10.608], [6.216, 0.034, 1.197], [2.692, 3.16, 3.624], [10.742, 6.065, 2.035], [10.616, 10.433, 1.686], [7.482, 9.668, 2.521], [8.355, 0.818, 2.339], [10.612, 8.698, 5.861], [6.872, 4.107, 9.02], [0.371, 4.233, 4.395], [1.743, 10.464, 1.83], [0.431, 0.309, 9.49], [4.173, 0.973, 2.896], [9.834, 8.129, 0.87], [11.221, 2.529, 6.459], [6.225, 4.898, 2.267], [3.658, 6.476, 10.562], [9.121, 9.156, 7.957], [5.437, 7.524, 6.27], [5.287, 3.131, 4.03], [4.227, 4.614, 9.024], [7.85, 3.341, 3.6], [1.03, 7.449, 4.591], [9.18, 11.446, 4.847], [3.961, 9.162, 7.868], [3.996, 0.002, 9.213], [5.63, 4.499, 11.243], [8.102, 6.209, 7.837], [4.437, 3.093, 1.58], [2.4, 1.955, 10.267], [2.693, 6.472, 8.178], [0.363, 2.823, 8.927], [2.082, 9.77, 9.803], [9.554, 4.745, 8.979], [3.744, 6.467, 4.68], [10.064, 8.106, 3.445], [4.274, 10.054, 1.963], [8.289, 6.903, 2.334], [5.17, 6.89, 8.716], [5.432, 7.567, 0.821], [0.225, 9.49, 8.102], [2.827, 8.295, 0.654], [0.844, 3.559, 1.876], [7.151, 2.775, 1.158], [7.809, 6.046, 10.639], [5.024, 2.304, 9.932], [9.803, 2.835, 1.868], [10.674, 7.022, 7.879]], "P": [[7.822, 11.176, 5.344], [0.992, 2.748, 7.477], [3.816, 6.126, 9.031], [9.793, 7.167, 2.112]], "Si": [[4.17, 7.833, 11.322], [6.473, 4.207, 3.794], [11.313, 2.33, 1.577], [5.848, 3.73, 1.158], [7.787, 9.649, 7.233], [4.67, 0.153, 1.591], [5.474, 3.84, 9.747], [5.25, 8.181, 7.698], [7.995, 5.304, 9.268], [9.685, 5.755, 7.691], [11.368, 4.101, 5.913], [11.332, 8.584, 4.453], [2.418, 6.947, 3.881], [0.369, 10.932, 2.581], [3.605, 9.9, 9.273], [7.699, 10.985, 1.637], [10.545, 8.574, 7.466], [8.305, 2.426, 2.292], [0.546, 10.174, 9.516], [0.815, 1.751, 10.081], [9.963, 9.696, 0.428], [1.481, 4.18, 3.21], [5.341, 6.765, 4.872], [4.088, 2.577, 3.102], [3.838, 1.238, 10.239], [2.813, 9.288, 1.901]]}}, "structure_relaxed_by_dft": {"cubic_cell_side_angstrom": 11.429, "positions_angstrom": {"Mg": [[6.977, 6.336, 0.866], [7.936, 8.317, 3.868], [5.728, 8.763, 2.292]], "O": [[0.258, 1.087, 2.559], [2.087, 5.65, 2.936], [10.105, 5.066, 6.273], [6.653, 0.145, 4.575], [4.498, 9.078, 10.348], [6.521, 9.103, 8.02], [7.757, 9.356, 5.547], [7.758, 11.27, 6.886], [8.505, 10.449, 0.274], [6.268, 5.357, 4.911], [2.903, 8.305, 3.183], [11.415, 1.95, 11.429], [2.065, 1.767, 7.316], [1.182, 4.218, 6.95], [6.033, 7.651, 3.77], [3.871, 0.615, 0.29], [0.372, 10.0, 3.943], [10.871, 9.612, 10.551], [6.193, 0.061, 1.197], [2.655, 3.138, 3.659], [10.759, 6.056, 2.015], [10.593, 10.375, 1.664], [7.459, 9.626, 2.496], [8.363, 0.817, 2.304], [10.551, 8.61, 5.84], [6.874, 4.074, 9.026], [0.343, 4.247, 4.355], [1.738, 10.446, 1.85], [0.426, 0.307, 9.47], [4.147, 0.955, 2.92], [9.775, 8.088, 0.858], [11.141, 2.531, 6.412], [6.186, 4.886, 2.304], [3.611, 6.479, 10.486], [9.086, 9.132, 7.929], [5.44, 7.541, 6.251], [5.255, 3.117, 4.058], [4.243, 4.616, 8.985], [7.827, 3.317, 3.615], [1.031, 7.413, 4.57], [9.249, 11.34, 4.776], [3.93, 9.146, 7.849], [3.958, 0.017, 9.196], [5.588, 4.504, 11.237], [8.089, 6.191, 7.836], [4.391, 3.092, 1.614], [2.373, 1.982, 10.238], [2.731, 6.444, 8.072], [0.335, 2.81, 8.869], [2.061, 9.722, 9.786], [9.548, 4.724, 8.975], [3.747, 6.431, 4.692], [10.041, 8.075, 3.413], [4.269, 10.018, 1.947], [8.285, 6.835, 2.334], [5.176, 6.896, 8.693], [5.392, 7.518, 0.826], [0.225, 9.497, 8.041], [2.789, 8.26, 0.664], [0.863, 3.546, 1.849], [7.114, 2.784, 1.169], [7.791, 6.025, 10.632], [5.001, 2.304, 9.932], [9.768, 2.872, 1.864], [10.659, 7.016, 7.918]], "P": [[7.877, 11.142, 5.263], [0.956, 2.702, 7.423], [3.822, 6.12, 8.97], [9.778, 7.124, 2.092]], "Si": [[4.133, 7.805, 11.292], [6.452, 4.182, 3.825], [11.267, 2.339, 1.566], [5.8, 3.729, 1.187], [7.771, 9.655, 7.188], [4.648, 0.158, 1.6], [5.462, 3.834, 9.742], [5.238, 8.194, 7.678], [7.987, 5.278, 9.267], [9.677, 5.747, 7.7], [11.331, 4.103, 5.878], [11.293, 8.542, 4.439], [2.431, 6.919, 3.879], [0.349, 10.902, 2.585], [3.581, 9.88, 9.258], [7.674, 10.955, 1.621], [10.513, 8.551, 7.447], [8.28, 2.425, 2.29], [0.535, 10.141, 9.478], [0.789, 1.759, 10.044], [9.917, 9.652, 0.409], [1.475, 4.173, 3.189], [5.342, 6.736, 4.879], [4.054, 2.558, 3.136], [3.804, 1.248, 10.23], [2.803, 9.263, 1.908]]}}, "run_times": ["melt and quench on the learned potential PET-MAD-S 1.6 (with VASP's single points, to correct its pressure), 6 runs (98 to 103 atoms): 6,789 to 12,955 s each on 4 vCPUs (AMD EPYC, Intel Xeon).", "r²SCAN+rVV10 relaxation in VASP, 6 runs (98 to 103 atoms): 266 to 1,296 s each on 16 vCPUs (AMD EPYC, Intel Xeon).", "r²SCAN response to a field in VASP, 4 runs (100 to 103 atoms): 1,194 to 1,689 s each on 16 vCPUs (AMD EPYC).", "r²SCAN response to a field in VASP (again, by damped steps, as the Born charges had missed their sum rule), with no result: 1,360 s on 16 vCPUs (Intel Xeon).", "r²SCAN+rVV10 force constants in VASP, 4 runs (100 to 103 atoms): 458 to 960 s each on 16 vCPUs (AMD EPYC, Intel Xeon).", "r²SCAN+rVV10 elastic constants in VASP, 6 runs (98 to 103 atoms): 884 to 1,568 s each on 16 vCPUs (AMD EPYC, Intel Xeon).", "HSE06 levels in VASP, 4 runs (100 to 103 atoms): 118 to 219 s each on 16 vCPUs (AMD EPYC, Intel Xeon).", "r²SCAN optical spectrum in VASP, 4 runs (100 to 103 atoms): 468 to 680 s each on 16 vCPUs (AMD EPYC, Intel Xeon).", "r²SCAN response to a field in VASP (again, by damped steps, as the Born charges had missed their sum rule), 3 runs (100 to 103 atoms): 1,086 to 2,428 s each on 16 vCPUs (AMD EPYC, Intel Xeon)."]}